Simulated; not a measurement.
{"formula": "Sb2Se3", "space_group": "Fdd2", "property": "band gap under pressure", "method": {"name": "r²SCAN+rVV10, from cells of slightly less and more volume with the shape and atoms relaxed, at 0 K", "program": "dft", "known_error": "In our tests of r²SCAN on nine mostly stiff crystals without moments, the gap's dE/d ln V was on average 1.0 eV from the measured one and its dE/dP 7 meV per GPa, though a soft crystal's error per GPa can be many times that."}, "notes": ["The remaining notes are on the crystal's structure and ground state.", "The ground state's two gaps alone don't show whether spin–orbit coupling has inverted the bands.", "With spin–orbit coupling a gap in r²SCAN+rVV10 is usually too narrow, unless the bands are inverted, so it needn't be nearer the real one than the gap without."], "caution": "Some of these results are doubtful; see the notes after them.", "values": {"gap_slope_with_pressure_meV_per_GPa": -210, "gap_slope_with_log_volume_eV": 4.06, "least_direct_gap_slope_with_log_volume_eV": 4.02, "hydrostatic_bulk_modulus_GPa": 19.3}, "measured": ["Measured on Sb2Se3 (Pnma): bulk modulus 30 GPa (powder, pressure-volume equation of state).", "Measured on Sb2Se3 (Pnma): pressure slope of the gap -140 meV/GPa."], "structure": {"cell": {"a": 12.58, "b": 13.102, "c": 6.902}, "sites": [["Sb", "16b", 0.1213, 0.1967, 0], ["Se", "8a", 0, 0, 0.0743], ["Se", "16b", 0.0502, 0.1352, 0.6148]], "relaxed_in": "r²SCAN+rVV10", "starting_structure": "a calculated one from the Alexandria database"}, "ground_state": {"method": "r²SCAN+rVV10", "program": "dft", "energy_above_hull_meV_per_atom": 107, "band_gap_eV": 0.3, "band_gap_with_spin_orbit_eV": 0.17, "magnetic_order": "none"}, "notes_on_the_results": {"notes": ["With 1% less and more volume (steps of 0.01 in ln V), and the shape and atoms relaxed, the pressure changes by +0.20 and −0.18 GPa, which is a bulk modulus of 19.3 GPa. Each 1% of volume changes a by −0.03%, b by 0.19% and c by 0.84%.", "The r²SCAN+rVV10 gap changes by −40 meV when squeezed and by +41 meV when stretched, so dE/d ln V is 4.06 eV and dE/dP is −210.0 meV per GPa.", "The least direct gap changes by −40 meV when squeezed and by +41 meV when stretched, so its dE/d ln V is 4.02 eV and its dE/dP is −208.0 meV per GPa.", "A small strain leads to a lower energy, so the structure may be unstable, and these results are for it with its symmetry kept.", "Spin–orbit coupling may invert the bands, and these values, which leave it out, could then be far off.", "The remaining notes are on the crystal's structure and ground state.", "The crystal lies 107 meV per atom above another structure of this formula, a measured one (COD 1537807) in space group Pnma, whose strongest bonds, judged by their lengths, form chains.", "In r²SCAN+rVV10, a gap as narrow as this crystal's is often half the real one, or less."]}, "run_times": {"this_property": ["r²SCAN+rVV10 relaxation in a fixed cell, 6 runs (10 atoms, 160 k-points): from 12 s (1 step) to 41 s (6 steps) on 16 vCPUs (AMD EPYC), summing to 2.6 min.", "r²SCAN+rVV10 single point with band energies, 3 runs (10 atoms, 96 k-points): from 15 s to 19 s (both of those: bands at 99 k-points) on 16 vCPUs (AMD EPYC), summing to 52 s.", "Together these used 56 vCPU-minutes."]}}